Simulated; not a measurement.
{"formula": "CsRbAgSb", "space_group": "Ama2", "property": "refractive index and optical absorption", "method": {"name": "r²SCAN+rVV10 by independent particles, moved to HSE06's gap, without excitons, local fields, phonons or spin–orbit coupling", "program": "dft", "known_error": "In our tests on 54 crystals with direct gaps over 1.2 eV, it missed the refractive index measured below the gap by 3% on average, while Abbe numbers were about a quarter too high, and absorption near the edge was often only half the measured."}, "notes": ["If p, d or f levels of Sb form a band edge, spin–orbit coupling mixes them, which can brighten a weak or forbidden transition, though not one that parity forbids, and can shrink the spread between polarisations.", "The onsets share the error of HSE06's gap. In our tests on 80 compounds of Cu or Ag, HSE06 missed the measured gap by 0.35 eV on average, and was usually too narrow.", "The remaining notes are on the crystal's structure and ground state.", "The gap in r²SCAN+rVV10 is typically 20 to 30% too narrow, by our tests."], "caution": "Some of these results are doubtful; see the notes after them.", "values": {"refractive_index_at_long_wavelengths": 2.59, "electronic_permittivity": 6.69, "refractive_index_at_589_nm": 3.31, "refractive_index_at_589_nm_by_polarisation": {"along a": 3.4, "along b": 3.68, "along c": 2.81}, "birefringence_at_long_wavelengths": 0.392, "birefringence_at_589_nm": 0.872, "abbe_number": null, "onset_of_direct_absorption_at_1_per_μm_eV": 2.09, "onset_above_band_gap_eV": 0.27, "onset_of_direct_absorption_at_10_per_μm_eV": 2.35, "direct_absorption_at_589_nm_per_μm": 1.1, "efficiency_of_an_ideal_solar_cell_0.5_μm_thick_by_direct_absorption_percent": 20.9}, "structure": {"cell": {"a": 6.602, "b": 8.428, "c": 11.22}, "sites": [["Cs", "4b", 0.25, 0.1516, 0], ["Rb", "4b", 0.25, 0.1535, 0.3378], ["Ag", "4a", 0, 0, 0.6749], ["Sb", "4b", 0.25, 0.2517, 0.6676]], "relaxed_in": "r²SCAN+rVV10", "starting_structure": "a calculated one from the Open Quantum Materials Database"}, "ground_state": {"method": "r²SCAN+rVV10", "program": "dft", "energy_above_hull_meV_per_atom": 10, "magnetic_order": "none"}, "notes_on_the_results": {"notes": ["Every transition is moved up by 0.33 eV, which makes the least direct gap 1.82 eV, as in HSE06. That is also its band gap.", "The transition across r²SCAN+rVV10's least direct gap, at Γ, is weak: its Kane energy 2|p|²/m is 0.38 eV, as a mean over polarisations (0.00 along a, 0.00 along b and 1.1 along c). The first transition at that point whose mean Kane energy is 1 eV or more lies 0.62 eV higher.", "Some polarisation reaches 1 per μm at 1.85 eV, and at 2.33 eV all of them do, a spread of 0.48 eV. By axis, it is first reached at 2.33 eV along a, 2.10 eV along b and 1.85 eV along c.", "Up to 9 eV, the mean ε₂, smoothed by 0.1 eV, has peaks of 12 at 3.2 eV and 7.3 at 4.4 eV.", "Light of 589 nm lies above the direct gap, so the index there is the real part of a complex one, which we haven't tested and which can change fast with the wavelength. The mean index rises by 0.8846 from 656 to 486 nm, for an Abbe number of 2.6, which doesn't count, since the crystal absorbs at or near those wavelengths.", "Sunlight (AM1.5G) offers 19.1 mA/cm² above the band gap of 1.82 eV, of which a film 500 nm thick on a mirror, with no reflection at its front, absorbs 15.0. With only the radiative loss of a perfect absorber with that gap, a film's efficiency would be 20.9%.", "The remaining notes are on the crystal's structure and ground state.", "The crystal lies 10 meV per atom above another structure of this formula, one from OQMD in space group P2_1/m."]}, "run_times": {"this_property": ["HSE06 single point with band energies (8 atoms, 60 k-points, bands at 5 k-points): 47 s on 16 vCPUs (Intel Xeon).", "r²SCAN+rVV10 single point with independent-particle optics (8 atoms, 72 k-points, 36-point k-mesh for the optics, 105 bands, k·p interpolation between the k-points): 87 s on 4 vCPUs (Intel Xeon).", "r²SCAN+rVV10 single point with independent-particle optics (8 atoms, 72 k-points, 1 k-point for the optics, 15 empty bands): 58 s on 4 vCPUs (Intel Xeon).", "Together these used 22 vCPU-minutes."]}}